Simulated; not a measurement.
{"material": "amorphous In₀.₇Hf₀.₃O₁.₆₅ on 4H-SiC", "family": "amorphous insulators on GaN and silicon carbide", "design": {"channel": "4H-SiC", "host": "In", "guest": "Hf", "share": 0.3, "nitrogen": 0}, "what": "one cell of amorphous In₀.₇Hf₀.₃O₁.₆₅", "formula": "Hf12In28O66", "method": "Quenched from the melt with the learned potential PET-MAD, which also gave the vibrations, and relaxed with its cell in r²SCAN (our DFT code). The gap with vibrations is from one snapshot, so its difference from the gap at rest is noisy. A gap is at Γ. It passes over one filled level for every 20 anions, and up to as many empty ones that are spread over fewer than ten atoms. The optical permittivity is from r²SCAN in VASP.", "check_against_measurements": {"summary": "Barriers for holes were compared with 18 photoemission values from three groups, mostly of simple oxides on GaN. A change of insulator within one group's values was 0.63 eV off, against 1.03 eV for predicting no change, but among the metal oxides alone it was hardly better than predicting no change. Barriers for electrons failed the same check (1.6 eV off, no better than no change), and oxynitrides, the interface's own dipole and the other properties are unchecked.", "properties": {"barrier for holes": {"bar": "missed, with an error in a change of 0.63 eV, where 0.5 was allowed and predicting no change gives 1.03", "least_change_taken_as_resolved": "0.65 eV"}}, "failed": {"barrier for electrons": "an error in a change of 1.63 eV, against a bar of 0.50 and 1.60 for predicting no change"}}, "known_limit": "Against 12 measured cases on GaN and SiC, ten of this method's conduction edges were within about 0.8 eV, as often high as low. MgO's was about 3 eV too low, and that of an oxide of Al and Ti 1.5 eV too high. So a change in the barrier for electrons between insulators was no better than predicting none.", "caveats": ["By our own rule, a cell is partly crystallised if its cations' strongest Bragg peak is over half a perfect crystal's. Glassy ones have 0.15 to 0.4 of it, and some lie between.", "The hybrid's gaps of these glasses can miss those of real films by about 2 eV either way. Silica's is 9.9 eV against a measured 8.9 (Afanas'ev and Stesmans, 2000), and MgO's barriers on GaN are 2.3 eV for holes and 0.1 for electrons, against a measured 1.2 and 2.8 (Supardan and colleagues, 2019)."], "quench_ps": 13.8, "partly_crystallised": false, "density_g_cm3": 7.375, "optical_permittivity_zz": 4.147, "gap_ev": {"r2scan": 2.113, "hse06": 3.081, "dielectric_dependent_pbe0": 3.731, "dielectric_dependent_pbe0_with_vibrations": 3.493}, "cations": {"Hf": {"anions_around": 6.0, "median_bond_angstrom": 2.089}, "In": {"anions_around": 5.429, "median_bond_angstrom": 2.166}}, "largest_force_left_ev_angstrom": 0.051, "structure_from_learned_potential": {"lattice_angstrom": [[11.304, 0.0, 0.0], [0.0, 11.304, 0.0], [0.0, 0.0, 11.304]], "sites_fractional": [["O", 0.2618, 0.3413, 0.0169], ["O", 0.7702, 0.8109, 0.5255], ["O", 0.6292, 0.6094, 0.3228], ["O", 0.4269, 0.21, 0.347], ["O", 0.9168, 0.3635, 0.424], ["O", 0.5122, 0.9168, 0.0167], ["In", 0.013, 0.5246, 0.3052], ["In", 0.2964, 0.7348, 0.8519], ["In", 0.5864, 0.2053, 0.2262], ["O", 0.2468, 0.6137, 0.6768], ["In", 0.7994, 0.6983, 0.1653], ["O", 0.3382, 0.4082, 0.251], ["O", 0.6847, 0.5425, 0.749], ["In", 0.3637, 0.9961, 0.7098], ["In", 0.1157, 0.9736, 0.8633], ["O", 0.9331, 0.0134, 0.8426], ["Hf", 0.6794, 0.3765, 0.7951], ["In", 0.9375, 0.4562, 0.5843], ["O", 0.5866, 0.2959, 0.6637], ["O", 0.1443, 0.4108, 0.3813], ["Hf", 0.898, 0.1928, 0.7647], ["Hf", 0.22, 0.5036, 0.5143], ["In", 0.0915, 0.7316, 0.6227], ["O", 0.3609, 0.5916, 0.4391], ["O", 0.4282, 0.5689, 0.131], ["O", 0.842, 0.3503, 0.7063], ["In", 0.5849, 0.7768, 0.7865], ["O", 0.4756, 0.6907, 0.9007], ["O", 0.4141, 0.8224, 0.7194], ["O", 0.0795, 0.6056, 0.4785], ["Hf", 0.7437, 0.6471, 0.6198], ["O", 0.1094, 0.418, 0.6413], ["O", 0.9856, 0.1305, 0.1222], ["O", 0.217, 0.1072, 0.4217], ["In", 0.8693, 0.1853, 0.454], ["O", 0.7838, 0.8613, 0.0531], ["Hf", 0.1072, 0.2413, 0.0403], ["O", 0.0656, 0.9219, 0.0978], ["O", 0.4609, 0.8653, 0.451], ["Hf", 0.2614, 0.4958, 0.1059], ["O", 0.7796, 0.7632, 0.7744], ["O", 0.0095, 0.5063, 0.8719], ["O", 0.6488, 0.6512, 0.0651], ["In", 0.9361, 0.683, 0.8499], ["In", 0.6043, 0.0702, 0.9375], ["Hf", 0.9205, 0.4688, 0.0232], ["Hf", 0.4783, 0.5162, 0.3154], ["O", 0.4673, 0.1146, 0.8142], ["O", 0.534, 0.3766, 0.9102], ["O", 0.2995, 0.3292, 0.5246], ["In", 0.6153, 0.1135, 0.6755], ["O", 0.5313, 0.8031, 0.2278], ["In", 0.4812, 0.2764, 0.5169], ["In", 0.1797, 0.4738, 0.8108], ["O", 0.4587, 0.0903, 0.5681], ["O", 0.3064, 0.8005, 0.084], ["O", 0.0662, 0.4083, 0.1063], ["O", 0.0006, 0.2532, 0.8961], ["O", 0.7657, 0.4119, 0.9607], ["O", 0.2848, 0.0006, 0.2172], ["O", 0.2279, 0.8476, 0.5715], ["O", 0.5676, 0.0371, 0.2887], ["In", 0.6525, 0.9341, 0.1676], ["Hf", 0.2574, 0.2772, 0.342], ["O", 0.9338, 0.6308, 0.6679], ["O", 0.1637, 0.5994, 0.209], ["O", 0.9816, 0.8838, 0.5796], ["O", 0.1911, 0.0598, 0.698], ["In", 0.6069, 0.4775, 0.0446], ["O", 0.8518, 0.4956, 0.2051], ["Hf", 0.3433, 0.9898, 0.0509], ["In", 0.8222, 0.9198, 0.6796], ["O", 0.29, 0.9197, 0.8833], ["In", 0.4035, 0.0197, 0.374], ["O", 0.7608, 0.8428, 0.2932], ["O", 0.1661, 0.2081, 0.2126], ["O", 0.2102, 0.1035, 0.9792], ["O", 0.2482, 0.5808, 0.9444], ["In", 0.8854, 0.0071, 0.0366], ["O", 0.7939, 0.542, 0.4936], ["O", 0.552, 0.4204, 0.438], ["In", 0.1794, 0.2412, 0.6474], ["O", 0.0929, 0.7852, 0.8141], ["In", 0.7369, 0.4288, 0.354], ["O", 0.7142, 0.2407, 0.3673], ["O", 0.9666, 0.0492, 0.3776], ["O", 0.7925, 0.0944, 0.6131], ["O", 0.276, 0.319, 0.7817], ["O", 0.9146, 0.645, 0.0257], ["In", 0.3841, 0.7389, 0.5568], ["In", 0.6177, 0.783, 0.4006], ["In", 0.9168, 0.8469, 0.395], ["Hf", 0.101, 0.0405, 0.2433], ["O", 0.1052, 0.8825, 0.3409], ["Hf", 0.4789, 0.7352, 0.0782], ["O", 0.4577, 0.144, 0.0554], ["O", 0.5748, 0.7001, 0.5958], ["O", 0.9567, 0.7072, 0.2728], ["O", 0.7265, 0.1859, 0.8319], ["O", 0.6488, 0.9562, 0.7735], ["In", 0.1347, 0.7749, 0.1878], ["In", 0.1178, 0.994, 0.5236], ["O", 0.7126, 0.0969, 0.0843], ["In", 0.391, 0.2581, 0.9144], ["O", 0.0059, 0.1784, 0.6153], ["O", 0.5943, 0.3906, 0.205]]}, "structure_after_r2scan": {"lattice_angstrom": [[11.114, -0.247, -0.043], [-0.247, 11.646, -0.137], [-0.043, -0.137, 11.163]], "sites_fractional": [["O", 0.2729, 0.3408, 0.0214], ["O", 0.7685, 0.8058, 0.5211], ["O", 0.6257, 0.6255, 0.3299], ["O", 0.4203, 0.2178, 0.3453], ["O", 0.9057, 0.3481, 0.4445], ["O", 0.5111, 0.918, 0.0129], ["In", 0.0081, 0.5464, 0.3257], ["In", 0.2883, 0.7322, 0.8526], ["In", 0.5706, 0.207, 0.2204], ["O", 0.2511, 0.6313, 0.675], ["In", 0.7923, 0.7157, 0.161], ["O", 0.3332, 0.4131, 0.2579], ["O", 0.7062, 0.5202, 0.7265], ["In", 0.3567, 0.9888, 0.703], ["In", 0.1151, 0.9736, 0.8634], ["O", 0.9309, 0.0099, 0.8362], ["Hf", 0.6897, 0.3675, 0.7948], ["In", 0.9337, 0.4547, 0.597], ["O", 0.5973, 0.2839, 0.6592], ["O", 0.1381, 0.4176, 0.3898], ["Hf", 0.9041, 0.1825, 0.7571], ["Hf", 0.2246, 0.5064, 0.5259], ["In", 0.0934, 0.7403, 0.6239], ["O", 0.3685, 0.5895, 0.4457], ["O", 0.4234, 0.5727, 0.1414], ["O", 0.8549, 0.3375, 0.7137], ["In", 0.5848, 0.7799, 0.7885], ["O", 0.4707, 0.6912, 0.8992], ["O", 0.4169, 0.8275, 0.7244], ["O", 0.0953, 0.6159, 0.4817], ["Hf", 0.7417, 0.6408, 0.6063], ["O", 0.112, 0.4202, 0.6496], ["O", 0.9894, 0.1253, 0.1095], ["O", 0.2131, 0.1116, 0.4196], ["In", 0.8606, 0.1757, 0.45], ["O", 0.7719, 0.8587, 0.0433], ["Hf", 0.1137, 0.2369, 0.0356], ["O", 0.0596, 0.92, 0.0956], ["O", 0.4594, 0.8693, 0.4535], ["Hf", 0.2539, 0.4935, 0.1122], ["O", 0.7756, 0.7551, 0.7686], ["O", 0.9999, 0.508, 0.8749], ["O", 0.6436, 0.6465, 0.0653], ["In", 0.9302, 0.6764, 0.8497], ["In", 0.6074, 0.0682, 0.9324], ["Hf", 0.9213, 0.4786, 0.0384], ["Hf", 0.4851, 0.5177, 0.3228], ["O", 0.4674, 0.1096, 0.8105], ["O", 0.5393, 0.3708, 0.9066], ["O", 0.304, 0.3369, 0.5291], ["In", 0.6131, 0.106, 0.67], ["O", 0.532, 0.8081, 0.2225], ["In", 0.4874, 0.2798, 0.5129], ["In", 0.1691, 0.4552, 0.8303], ["O", 0.4517, 0.0922, 0.5619], ["O", 0.3007, 0.7986, 0.0828], ["O", 0.0714, 0.4017, 0.0892], ["O", 0.032, 0.2426, 0.8719], ["O", 0.7696, 0.4143, 0.9664], ["O", 0.2824, 0.0015, 0.2158], ["O", 0.2329, 0.8648, 0.5775], ["O", 0.5526, 0.0415, 0.2807], ["In", 0.648, 0.943, 0.1655], ["Hf", 0.2503, 0.286, 0.3474], ["O", 0.9347, 0.6316, 0.6651], ["O", 0.1498, 0.6027, 0.2044], ["O", 0.9823, 0.8852, 0.5821], ["O", 0.1914, 0.0667, 0.7049], ["In", 0.6055, 0.475, 0.0463], ["O", 0.8624, 0.4836, 0.2161], ["Hf", 0.3464, 0.9865, 0.0501], ["In", 0.8204, 0.9141, 0.6803], ["O", 0.2864, 0.9162, 0.8847], ["In", 0.3963, 0.0232, 0.3795], ["O", 0.7605, 0.8606, 0.2889], ["O", 0.1644, 0.2092, 0.2133], ["O", 0.2198, 0.1034, 0.9802], ["O", 0.2465, 0.5763, 0.9496], ["In", 0.8828, 0.999, 0.0296], ["O", 0.8169, 0.5476, 0.4761], ["O", 0.5662, 0.4271, 0.4448], ["In", 0.1821, 0.2436, 0.6513], ["O", 0.0877, 0.7855, 0.8172], ["In", 0.7447, 0.4132, 0.3571], ["O", 0.7031, 0.2325, 0.3627], ["O", 0.9603, 0.0477, 0.3704], ["O", 0.7914, 0.0843, 0.607], ["O", 0.2839, 0.3237, 0.7837], ["O", 0.9142, 0.6505, 0.032], ["In", 0.3854, 0.7421, 0.5603], ["In", 0.6145, 0.7943, 0.3965], ["In", 0.9154, 0.855, 0.3948], ["Hf", 0.0998, 0.0425, 0.2409], ["O", 0.1046, 0.8889, 0.34], ["Hf", 0.4718, 0.7296, 0.0785], ["O", 0.4649, 0.1452, 0.0551], ["O", 0.5719, 0.6952, 0.606], ["O", 0.947, 0.7142, 0.2761], ["O", 0.7314, 0.1826, 0.8306], ["O", 0.6522, 0.9548, 0.7702], ["In", 0.1285, 0.7769, 0.185], ["In", 0.1157, 0.0028, 0.5285], ["O", 0.721, 0.0918, 0.0796], ["In", 0.3925, 0.2506, 0.9134], ["O", 0.0114, 0.1694, 0.6054], ["O", 0.5935, 0.3929, 0.2083]]}, "run_times": ["r²SCAN and HSE06 on the channel's crystal in our DFT code (8 atoms): 8 s on 16 vCPUs (Intel Xeon).", "melt, quench and vibrations of the glass with PET-MAD, 6 runs (106 atoms): 1,119 to 2,034 s each on 4 vCPUs (AMD EPYC, Intel Xeon).", "r²SCAN relaxation of the glass in our DFT code, 6 runs (106 atoms): 276 to 663 s each on 16 vCPUs (AMD EPYC, Intel Xeon).", "levels of the glass in our DFT code, once with HSE06 and twice with dielectric-dependent PBE0, 6 runs (106 atoms): 383 to 657 s each on 16 vCPUs (AMD EPYC, Intel Xeon).", "melt and quench of the insulator on the channel with PET-MAD, 10 runs (286 atoms): 1,077 to 3,033 s each on 16 vCPUs (AMD EPYC).", "r²SCAN relaxation of the stack in our DFT code, 10 runs (382 atoms): 238 to 387 s each on 16 vCPUs (AMD EPYC, Intel Xeon)."]}